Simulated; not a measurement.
{"film": "amorphous InGaZnO₄", "defect": "one H in an oxygen vacancy", "method": "Plane-wave PAW DFT in VASP 6.6.1, with the potentials In_d, Ga_d_GW, Zn, O and H, at 450 eV, in a periodic amorphous cell of about 72 metal atoms, made self-consistent at the one k-point (¼, ¼, ¼). Each run begins with a rough one in PBEsol, which in a charged cell gives a BRMIX warning, as it starts from neutral atoms. Every run is a single point at a structure that r²SCAN relaxed in our DFT code, in a cell that a learned potential had quenched. A defect's structure is a minimum from a search about one site. It needn't be the lowest there, nor its charge the stable one. The cell has one defect for about 100 O, and a uniform background cancels any charge. Its O are matched to the perfect film's by the least movement, which also names any vacant site, and a distance from the defect is from the nearest of that site and its H. r²SCAN and LAK are meta-GGAs, and HSE06 is a screened hybrid. A quadrupole coupling, as NMR sees it, is C_Q = eQV_zz/h, where V_zz is the largest principal value in size of the electric field gradient at the nucleus, with the atoms at rest and no spin. η is that tensor's asymmetry, from 0 to 1, and near 1 the sign of C_Q means little. Q is 2.85783 for ²H, −25.58 for ¹⁷O, 772 for ¹¹⁵In, 107 for ⁷¹Ga and 122 for ⁶⁷Zn, in mb (Pyykkö, Mol. Phys. 116, 1328, 2018), the last good to 8%. The cores are frozen, so their polarisation is left out. The atoms described are any H, any hydroxyl's O, the nearest metal to any H on metal and, where electrons are trapped, the nearby metal or pair of metals whose spheres gain most s electrons in r²SCAN. Beside an H, those must also match the metals that hold the electrons in our DFT code. If that leaves no O or no metal, the most changed one is added, which is that within 4 Å whose 1s level the defect moves most, up or down. In, Ga and Zn count as bonded to O within 2.65, 2.35 and 2.5 Å, and to H within 2.45, 2.2 and 2.25, and H to O within 1.3.", "film's_making": "The film is modelled by 8 cubic, periodic and stoichiometric cells of 168 atoms, with no surface and no hydrogen of their own. A learned potential cooled each from a melt, at 10 K/ps from 1,900 to 700 K, at no pressure. r²SCAN relaxed the cells to zero pressure, though a cube keeps a shear stress of about 1 GPa, and aged them: it put a vacancy (neutral, and +2) or a proton at each O, or a hydride beside each metal atom, relaxed, undid that and relaxed again, and kept any form that was over 0.04 eV lower with no O–O or metal–metal bond. A wider search can still find lower ones. A sputtered or ALD film isn't made so, and its structure may differ.", "known_errors": "Against PySCF's r²SCAN with all electrons in 11 small molecules, the gradients at In, Ga and Zn were on average 10 to 12% too small with the usual potentials, and 2 to 4% with semicore ones, which free the next s and p shells. With either they were about 4% too small at O, and 3% too large at H. In four cells of amorphous InGaZnO₄, semicore potentials raised In's by 10%, Ga's by 9% and Zn's by 4%. No value here is corrected for that. In five defects' cells with the usual potentials, a cutoff of 600 eV or four k-points moved an element's in r²SCAN by under 1% on average. No larger cell was tried, and no second code has repeated a film.", "lab_check": "Against seven measured couplings of Zn, Ga and O in crystalline oxides and hydroxides, r²SCAN's median miss was 20%, which misses our bar of 15%, LAK's 20% and HSE06's 18%. r²SCAN's were 20 to 26% too small at three Ga, 43% at the one Zn, and up to 17% too large at three O. With semicore potentials, which we tried afterwards, its median miss was 18%. We found none at In or H, or in a film.", "series": "Quadrupole couplings: single H atoms in oxygen vacancies in amorphous InGaZnO₄", "cell": {"name": "cell 3, site 151", "atoms_with_no_defect": "In24 Ga24 Zn24 O96", "side_Å": 12.92, "film's_density_g/cm³": 5.84}, "charge": "+1", "hydrogen_is": "H on metal", "metals_about_the_vacant_site_in_the_perfect_film": "In3Zn", "atoms_within_4_Å_of_the_defect_or_described_below,_by_their_numbers_in_this_cell,_xyz_in_Å": "the vacant site: 0.24 -0.31 -0.10; H 167: 0.00 0.00 0.00; Zn 48: -1.05 -0.45 1.32; In 9: -0.73 0.62 -1.57; In 8: 2.08 0.09 1.44; In 1: 1.49 -2.01 -1.31; O 162: 0.15 -1.01 -2.58; O 136: 2.20 -1.95 0.73; O 86: 0.41 -0.79 2.58; O 116: 2.77 0.68 -0.51; O 96: -1.55 1.43 1.80; O 80: -1.95 -1.96 0.56; O 148: 0.75 1.84 -2.28; O 112: 1.49 2.13 1.84; O 124: -1.84 2.46 -1.13; Ga 38: -0.20 2.75 2.05; O 101: 0.17 -3.62 -1.16; Ga 45: -1.08 -3.56 0.23; Ga 27: 2.36 2.18 -1.49; O 131: -2.68 0.46 -2.45; In 20: 1.30 -2.81 2.74", "nuclei": [{"nucleus": "²H of atom 167", "is": "an H on metal", "neighbours_(and_how_many_O_each_metal_has)": "Zn at 1.74 Å (3 O), In at 1.83 Å (4 O); nearest O at 2.73 and 2.77 Å", "C_Q_MHz": {"r²SCAN": 0.05, "LAK": 0.052, "HSE06": 0.052}, "η": {"r²SCAN": 0.59, "LAK": 0.58, "HSE06": 0.6}}, {"nucleus": "¹⁷O of atom 136", "is": "the most changed O within 4 Å", "neighbours_(and_how_many_O_each_metal_has)": "In at 2.16 Å (4 O), Zn at 2.16 Å (5 O), In at 2.17 Å (5 O), In at 2.37 Å (6 O)", "from_the_defect_Å": 2.69, "in_the_perfect_film": "Zn at 2.02 Å (5 O), In at 2.17 Å (6 O), In at 2.27 Å (5 O), In at 2.30 Å (6 O)", "moved_from_there_Å": 0.13, "in_the_perfect_film_in_r²SCAN": {"C_Q_MHz": 2.27, "η": 0.89}, "C_Q_MHz": {"r²SCAN": 3.32, "LAK": 3.15, "HSE06": 3.49}, "η": {"r²SCAN": 0.88, "LAK": 0.91, "HSE06": 0.89}}, {"nucleus": "⁶⁷Zn of atom 48", "is": "the nearest metal to an H on metal", "neighbours": "O at 1.92, 1.96 and 2.01 Å; H at 1.74 Å; nearest metal In at 3.09 Å", "from_the_defect_Å": 1.74, "in_the_perfect_film": "O at 1.92, 1.97, 1.97 and 2.07 Å; nearest metal In at 3.05 Å", "moved_from_there_Å": 0.11, "in_the_perfect_film_in_r²SCAN": {"C_Q_MHz": -14.5, "η": 0.38}, "C_Q_MHz": {"r²SCAN": 20.7, "LAK": 20.6, "HSE06": 21.1}, "η": {"r²SCAN": 0.86, "LAK": 0.86, "HSE06": 0.9}}], "other_atoms_within_4_Å": {"columns": "the atom (and its neighbours), its distance from the defect in Å, C_Q in MHz in the perfect film in r²SCAN, the same here in r²SCAN, LAK and HSE06, and η here in r²SCAN", "rows": ["In 9 (4 O and 1 H, was 5 O) 1.83 115 88 87 93 0.68", "In 8 (5 O, was 6 O) 2.43 -143 -197 -194 -209 0.78", "In 1 (4 O, was 5 O) 2.44 93 338 333 352 0.16", "O 162 (In2Ga) 2.58 5.33 6.40 5.95 6.63 0.36", "O 86 (In2Zn2) 2.72 2.04 2.19 1.95 2.35 0.42", "O 116 (InGaZn) 2.75 4.54 4.31 4.02 4.48 0.61", "O 96 (GaZn3) 2.77 -3.33 -3.26 -3.20 -3.34 0.56", "O 80 (GaZn2) 2.82 5.53 5.64 5.20 5.85 0.56", "O 148 (In2Ga) 3.02 5.19 5.65 5.21 5.90 0.10", "O 112 (InGa2) 3.19 5.51 5.55 5.12 5.79 0.53", "O 124 (InGa2) 3.27 4.13 4.21 4.00 4.36 0.38", "Ga 38 (4 O) 3.44 10.5 12.0 11.9 12.4 0.37", "O 101 (In2Ga) 3.48 5.88 6.10 5.70 6.32 0.34", "Ga 45 (4 O) 3.52 10.0 -9.8 -9.7 -10.5 0.73", "Ga 27 (4 O) 3.54 -13.6 -13.4 -13.4 -14.1 0.58", "O 131 (In2Ga2) 3.67 -1.78 -2.02 -1.89 -2.14 0.41", "In 20 (6 O) 3.93 -286 -378 -376 -400 0.57"]}, "run_times": ["r²SCAN ground state, with core levels and field gradients, in VASP, 2 runs (168 atoms): 440 to 945 s each on 16 vCPUs (AMD EPYC).", "LAK ground state, with core levels and field gradients, in VASP (168 atoms): 992 s on 16 vCPUs (AMD EPYC).", "HSE06 ground state, with core levels and field gradients, in VASP (168 atoms): 3,163 s on 16 vCPUs (AMD EPYC)."]}